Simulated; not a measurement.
{"formula": "C4H7ClN2Na2O4S", "space_group": "Imma", "property": "point defect", "of": {"defect": "C vacancy", "site_is_one_of": [["C", "4e", 0, 0.25, 0.0371], ["C", "4e", 0, 0.25, 0.3585], ["C", "8h", 0, 0.1773, 0.279]]}, "method": {"name": "HSE06 supercell at one k-point, with the atoms held where r²SCAN+rVV10 left them after a search in PBEsol, and corrected for its size", "program": "VASP 6.6.1, with our DFT code for the band gap and the permittivities, and pydefect 0.10.1 for the correction"}, "notes": ["Charges from +2 to −2 were calculated, in a supercell of 84 atoms whose images lie 10.0 Å apart. There, at one mean-value k-point, away from Γ, VASP relaxed 18 defect structures with PBEsol, and then, with r²SCAN+rVV10, the best at each charge that the defect held. A relaxation stops, often at its first step in the second functional, once it is predicted to gain under 4 meV more in the first or 8 meV in the second, and that gain is counted. One that runs out of steps may have up to 50 meV left. The size correction (after Kumagai and Oba) uses a static permittivity of 3.9 to 5.4 by axis.", "Only the nearest neighbours are listed, so longer bonds may be left out.", "The remaining notes are on the crystal's structure and ground state.", "The gap in r²SCAN+rVV10 is typically 20 to 30% too narrow, by our tests."], "caution": "Some of these results are doubtful; see the notes after them.", "structure": {"cell": {"a": 6.419, "b": 16.696, "c": 8.745}, "sites": [["Na", "8g", 0.25, 0.0061, 0.25], ["C", "4e", 0, 0.25, 0.0371], ["C", "4e", 0, 0.25, 0.3585], ["C", "8h", 0, 0.1773, 0.279], ["O", "8h", 0, 0.0812, 0.6475], ["O", "8h", 0, 0.1078, 0.3363], ["N", "8h", 0, 0.1816, 0.1198], ["H", "4e", 0, 0.25, 0.4821], ["H", "8h", 0, 0.0964, 0.539], ["H", "8h", 0, 0.1307, 0.7064], ["H", "8h", 0, 0.1284, 0.0616], ["S", "4e", 0, 0.25, 0.8459], ["Cl", "4a", 0, 0, 0]], "relaxed_in": "r²SCAN+rVV10", "starting_structure": "a measured one from the Crystallography Open Database"}, "values": {"host_band_gap_eV": 3.85, "stable_charges": [0, -1, -2], "transition_levels": [{"charges": "0/-1", "above_valence_band_eV": 1.6, "below_conduction_band_eV": 2.25}, {"charges": "-1/-2", "above_valence_band_eV": 3.1, "below_conduction_band_eV": 0.75}]}, "ground_state": {"method": "r²SCAN+rVV10", "program": "our DFT code", "energy_above_hull_meV_per_atom": 73, "magnetic_order": "none"}, "notes_on_the_results": {"notes": ["VASP then ran HSE06 on four of the defect's structures and on the perfect cell, with the atoms held. Those are the states that were stable in r²SCAN or might become so, and the hybrid hasn't tested any other charge. The valence-band top is the perfect cell's highest level, moved by r²SCAN's step from its k-point to the true top, and the gap of 3.8 eV is HSE06's by our DFT code.", "As the Fermi level rises through the gap, the defect's charge goes from 0 to −1, then −2. (0/−1) lies 1.60 eV above the valence-band top and 2.25 eV below the conduction-band bottom. (−1/−2) lies 3.10 eV above the valence-band top and 0.75 eV below the conduction-band bottom. No positive state was found to be stable in the gap.", "Counting from the valence-band top, the study from r²SCAN+rVV10's energies, in the same gap, has (+1/0) at 0.64 eV; (0/−1) at 1.53 eV; (−1/−2) at 3.05 eV.", "At a charge of 0, one O atom nearby moves 1.5 Å, into the empty site, and then has 1 C at 1.22 Å. At a charge of −1, with one unpaired electron and 74% of the atoms' spin on one S, two C and one O, one H atom nearby moves 2.0 Å, into the empty site, and then has 1 O at 0.97 Å, and 5 atoms have between them formed 2 H–O bonds of 0.97 to 1.10 Å and 1 C–N bond of 1.34 Å. At a charge of −2, one H atom nearby moves 1.9 Å, into the empty site, and then has 1 O at 0.99 Å, and 5 atoms have between them formed 2 H–O bonds of 0.99 to 1.06 Å and 1 C–N bond of 1.40 Å.", "In HSE06 some of the charge is in a band at a charge of +1, so that state is left out.", "At a charge of 0, HSE06 leaves a force of 1.3 eV/Å, net of any in the perfect cell, on an atom, so that state might gain up to some tenths of an eV by relaxing.", "It didn't settle on every site, so a lower one may have been missed.", "These further numbers aren't settled. A state at a charge of +1 isn't counted, since some of the charge is in a band. If it is counted, then by HSE06's own states, at +1, 0, −1 and −2, (+1/0) lies 1.09 eV above the valence-band top. The energy of so spread a hole depends on the cell. At its one k-point, the perfect crystal's highest filled level lies 0.11 eV below the valence-band top, and the hole gains up to 0.14 eV by exchange with itself.", "HSE06 often makes so wide a gap too narrow, by a few tenths of an eV or, in the widest, by over 2 eV, so levels may lie further from one edge or both than is given, and one just inside the true gap may be missed."], "on_the_method": {"known_error": "This sort of defect wasn't checked systematically, but donors' levels deeper than 0.1 eV were 0.3 eV from measured ones on average, and anion vacancies' 0.5 eV."}}, "run_times": {"this_property": ["Our DFT code, r²SCAN single point (42 atoms, 24 k-points): 13 s on 4 vCPUs (AMD EPYC).", "Our DFT code, r²SCAN single point (42 atoms, 96 k-points): 10 s on 16 vCPUs (AMD EPYC).", "Our DFT code, r²SCAN single point with band energies (42 atoms, 24 k-points, bands at 46 k-points): 16 s on 16 vCPUs (AMD EPYC).", "Our DFT code, r²SCAN single point with band energies (42 atoms, 24 k-points, bands at 4 k-points): 13 s on 4 vCPUs (AMD EPYC).", "Our DFT code, HSE06 single point (42 atoms, 16 k-points): 80 s on 16 vCPUs (AMD EPYC).", "Our DFT code, r²SCAN single point with band energies (42 atoms, 48 k-points, bands at 4 k-points): 7 s on 16 vCPUs (AMD EPYC).", "Our DFT code, r²SCAN DFPT Γ-point phonons, permittivity and Born charges with their ground state (42 atoms, 24 k-points, further k-points of its own for the field's response): 86 s on 16 vCPUs (AMD EPYC).", "pydefect, finite-size charge corrections, 22 runs: 2 to 3 s each on 4 vCPUs, summing to 51 s.", "Its runs, timed or not, include those on the perfect crystal, and the semilocal search for the defect's structures."]}}